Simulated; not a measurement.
{"film": "amorphous MgAl₂O₄", "guest": "Al", "method": "Plane-wave PAW DFT in our DFT code, at Γ, in fixed periodic cells with one added atom of the guest. Many starts were proposed by a learned potential, and r²SCAN found every structure here, with a cutoff of 330 eV, coarse grids and a held total spin. Energies are single points at those structures, with a free spin and the program's search for lower electronic states, in r²SCAN, r²SCAN+rVV10 and PBEsol at 570 eV, and in HSE06 and DD-PBE0 at 510 eV. (The cutoffs are smooth, and the program's warnings quote their upper ends, 10% higher.) Another method may prefer another site, spin or path than r²SCAN's. DD-PBE0 is PBE0 with 1/ε∞ of exact exchange, here 0.36. A full shell with a wide gap was tested for a magnetic state only in r²SCAN. There is no spin–orbit coupling, and no thermal or zero-point term. A cell's highest filled and lowest empty Kohn–Sham levels are given where they lie at the guest, shifted for its images, which can put them outside the gap.", "cells": "The film is modelled by 6 periodic cells, with no surface, which were chosen from 8 for a low energy and a wide gap. First the learned potential PET-MAD-S 1.6 quenched them from the melt at a median rate of about 60 K/ps, with springs to keep hot anions from pairing. r²SCAN, in an earlier build of our DFT code, then aged each by keeping whichever of over 100 local disturbances lowered it, and r²SCAN+rVV10 relaxed it to zero stress. This record uses 2 of them.", "check_against_measurements": "We found no measured energy of solution or charge level to check these against. Ten ions' bonds in silica, two silicate glasses and As₂Se₃ were a mean of 3.7% from those in X-ray absorption, and mostly too long, which missed our mark of 3%. The measured ions have compensating charges nearby, which these lack, and six are in a glass of another composition.", "known_errors": "Cells scatter by a median 0.14 eV, and in 10 trials another seed's first search moved the stablest energy by a mean of 0.15 eV (each about 6% of a typical one), and at worst by 0.65 eV. In cells four times as large, 9 energies at charge +1 moved by a mean of 0.02 eV (about 1%), 16 at +2 by 0.10 eV (2%), and 10 at higher charges by 0.25 eV (5%), and at worst by 0.53 eV. About a tenth of charged sites have a potential that is centred away from the guest, and can be further off. VASP's r²SCAN, at the same structures, differed from 21 energies of solution by a mean of 0.04 eV (1.5%). A search twice as hard found a site over 0.1 eV lower for 16 of 81 charges, and ended that much higher for 3. Real films have rarer and deeper sites, and other defects, than a few small cells do, and their density may differ.", "film_alone": {"atoms_in_a_cell": {"Al": 30, "Mg": 15, "O": 60}, "density_g_per_cm3": 3.11, "r²SCAN_permittivity_at_Γ_as_a_median_of_three_cells": {"static": 8.49, "optical": 2.79}, "gap_at_Γ_eV": {"r²SCAN": 4.29, "r²SCAN+rVV10": 4.22, "PBEsol": 3.54, "HSE06": 5.33, "DD-PBE0": 7.17}}, "definitions": "An energy of solution is that of moving one atom from its own crystal (fcc Al, relaxed in each semilocal method on a dense mesh), or from the vacuum, to the lowest site found in a cell. Any electrons go to or from the middle of that method's gap. A real contact sets another Fermi level, and each eV higher adds the charge × 1 eV, so a negative energy needn't mean that the metal dissolves. A charge is the whole cell's, and needn't be the guest's oxidation state. Its images are corrected by Kumagai and Oba's scheme. Charges from 0 to +3 were tried. A learned potential relaxed over 100 starts in a cell, in its voids and its bonds, and at each charge r²SCAN relaxed the lowest few and some others. In cell 1 r²SCAN also started from low sites found there for Ir, Ni and Ti. In cell 2 r²SCAN also started from low sites found there for Co, W and Sn. The guest replaces no atom, so a slow reaction with the film could end lower. A charge has values only if r²SCAN leaves no loose electron, hole or spin in the film in at least half of the cells, though the film's own bonds may take up or give a pair of electrons. A level under 0 or over the gap lies in a band. Two of the film's atoms count as bonded up to 0.33 Å over their covalent radii's sum, unless both are Si, Ge, B or P and they share two or more N, O or C neighbours. A bond is listed as broken or made only if their distance also changes by over 0.5 Å, and a metal's contacts with metals, Si or Ge aren't listed.", "stablest_charge_at_mid-gap": {"r²SCAN": "+3", "r²SCAN+rVV10": "+3", "PBEsol": "+3", "HSE06": "+3", "DD-PBE0": "+3"}, "its_mean_energy_of_solution_eV": {"from_its_crystal": {"r²SCAN": -1.63, "r²SCAN+rVV10": -1.83, "PBEsol": -1.8}, "from_the_free_atom": {"r²SCAN": -5.21, "r²SCAN+rVV10": -5.57, "PBEsol": -5.61, "HSE06": -5.89, "DD-PBE0": -6.58}}, "references'_moments_μB": {"the_free_atom": 1.0}, "mean_charge_levels_over_the_valence_edge_eV": {"r²SCAN": {"+3/+1": 3.37, "+1/0": 4.07}, "r²SCAN+rVV10": {"+3/+1": 3.35, "+1/0": 4.04}, "PBEsol": {"+3/+1": 2.89, "+1/0": 3.76}, "HSE06": {"+3/+1": 4.14, "+1/0": 5.0}, "DD-PBE0": {"+3/+1": 5.27, "+1/0": 6.14}}, "methods_agree_on": {"the_stablest_charge": true, "the_sign_from_its_crystal": true, "the_sign_from_the_free_atom": true}, "by_charge": {"0": {"mean_from_its_crystal_eV": {"r²SCAN": 2.74, "r²SCAN+rVV10": 2.57, "PBEsol": 2.44}, "mean_from_the_free_atom_eV": {"r²SCAN": -0.84, "r²SCAN+rVV10": -1.17, "PBEsol": -1.37, "HSE06": -0.6, "DD-PBE0": -0.65}, "r²SCAN_lowest_sites": {"cell 1": {"from_its_crystal_eV": 2.99, "film's_bonds_changed": {"broken": {"Al–O": 3, "Mg–O": 2}, "made": {"Al–O": 3, "Mg–O": 5}}, "neighbours_Å": "O 1.77, O 1.84, O 2.08, Al 2.65", "cell's_moment_μB": 1.0, "guest's_Hirshfeld_moment_μB": 0.23, "highest_filled_level": {"over_the_film's_valence_edge_eV": 3.47, "share_on_the_guest": 0.26}, "atoms_within_3.6_Å_of_the_guest_xyz": "O -0.21 -1.47 0.96; O -0.22 -0.59 -1.73; O -2.02 0.41 0.26; Al 2.49 0.66 0.60; Al -0.45 0.85 -2.74; Al 0.81 -1.17 2.58; Al 1.05 -1.75 -2.19; Al -2.76 -1.01 -0.58; O 1.89 0.41 2.29; Al -1.95 2.32 -0.13; O -0.66 0.16 2.98; O -1.37 2.16 -2.02; Al -2.30 0.79 2.29; O -1.60 2.44 1.75; Mg 0.51 1.78 2.89; Al -0.92 -2.97 1.64; O 0.98 -3.18 -1.16; O -2.22 -2.67 -0.85"}, "cell 2": {"from_its_crystal_eV": 2.49, "film's_bonds_changed": {"broken": {"Mg–O": 1}, "made": {"Mg–O": 2}}, "neighbours_Å": "O 1.84, O 1.89, O 2.19, Al 2.52", "cell's_moment_μB": 1.0, "guest's_Hirshfeld_moment_μB": 0.37, "highest_filled_level": {"over_the_film's_valence_edge_eV": 3.11, "share_on_the_guest": 0.36}, "atoms_within_3.6_Å_of_the_guest_xyz": "O -1.34 0.62 1.11; O -0.83 0.39 -1.65; O 1.19 -1.05 -1.51; Al 0.95 -2.33 -0.13; Al -0.26 1.93 1.71; Al -0.55 -1.40 -2.25; O 1.17 1.06 2.22; Mg 2.37 0.63 -1.38; Al 0.91 -0.53 2.93; Mg -2.78 0.41 -1.39; Al -0.10 1.56 -2.80; O -2.38 -2.10 0.61; O -0.36 -2.97 -1.32; O -0.76 -1.32 2.91; Al -1.18 -2.65 1.76; O -0.43 3.31 0.74; Al -1.98 0.15 2.80; O -2.35 -1.49 -2.28"}}}, "+1": {"mean_from_its_crystal_eV": {"r²SCAN": 0.82, "r²SCAN+rVV10": 0.64, "PBEsol": 0.44}, "mean_from_the_free_atom_eV": {"r²SCAN": -2.77, "r²SCAN+rVV10": -3.1, "PBEsol": -3.37, "HSE06": -2.94, "DD-PBE0": -3.21}, "r²SCAN_lowest_sites": {"cell 1": {"from_its_crystal_eV": 0.88, "charge_correction_in_that_eV": 0.18, "film's_bonds_changed": {"broken": {"Al–O": 2, "Mg–O": 2}, "made": {"Al–O": 4, "Mg–O": 2}}, "neighbours_Å": "O 1.78, O 1.79, O 1.91, Al 2.50, Mg 3.07", "guest's_Bader_charge_e": 1.17, "cell's_moment_μB": 0, "highest_filled_level": {"over_the_film's_valence_edge_eV": 1.51, "share_on_the_guest": 0.31}, "atoms_within_3.6_Å_of_the_guest_xyz": "O -1.09 -1.32 0.48; O 0.32 1.33 1.15; O 1.34 -1.01 0.91; Al 0.04 -0.25 -2.49; Al -0.03 -1.61 2.01; Mg 2.28 1.24 0.84; O 1.47 -1.32 -2.02; Al -0.79 2.67 1.11; O -1.31 2.73 -0.50; Mg 0.33 2.60 -1.60; O -1.88 0.15 -2.57; Mg 1.92 -2.51 -0.52; O -1.16 -0.77 3.05; Al -2.44 -2.41 0.17; O 0.31 1.41 -3.24"}, "cell 2": {"from_its_crystal_eV": 0.76, "charge_correction_in_that_eV": 0.26, "film's_bonds_changed": {"broken": {"Mg–O": 2}, "made": {"Mg–O": 3}}, "neighbours_Å": "O 1.92, O 1.95, O 1.98", "guest's_Bader_charge_e": 1.27, "cell's_moment_μB": 0, "highest_filled_level": {"over_the_film's_valence_edge_eV": 2.25, "share_on_the_guest": 0.47}, "atoms_within_3.6_Å_of_the_guest_xyz": "O 1.72 -0.84 0.06; O 0.60 0.88 -1.63; O -0.61 -1.58 -1.04; O 0.94 2.50 0.62; Mg 0.86 -1.24 -2.40; O -1.99 0.77 -1.91; Al 1.66 2.13 -0.96; Al 1.62 -1.52 1.83; Al -0.25 -2.97 0.09; Al -2.11 -0.97 -1.89; O 0.17 -2.50 1.70; Mg 1.18 1.72 2.41; Al 3.23 0.07 0.43; O 2.52 0.17 2.12; Al -0.55 1.22 -3.01"}}}, "+3": {"mean_from_its_crystal_eV": {"r²SCAN": -1.63, "r²SCAN+rVV10": -1.83, "PBEsol": -1.8}, "mean_from_the_free_atom_eV": {"r²SCAN": -5.21, "r²SCAN+rVV10": -5.57, "PBEsol": -5.61, "HSE06": -5.89, "DD-PBE0": -6.58}, "r²SCAN_lowest_sites": {"cell 1": {"from_its_crystal_eV": -1.41, "charge_correction_in_that_eV": 1.74, "film's_bonds_changed": {"broken": {"Al–O": 2, "Mg–O": 4}, "made": {"Mg–O": 5}}, "neighbours_Å": "O 1.76, O 1.77, O 1.77, O 1.78", "guest's_Bader_charge_e": 2.57, "cell's_moment_μB": 0, "atoms_within_3.6_Å_of_the_guest_xyz": "O -0.39 -1.43 0.95; O 1.37 1.12 -0.01; O -1.52 0.90 -0.04; O 0.73 -0.72 -1.45; Al 1.62 1.00 -1.94; O -0.63 1.29 2.57; Mg -0.28 -0.75 2.86; O 2.21 -1.47 1.37; Al -1.82 1.99 1.34; Al -2.86 0.02 -0.94; Al 0.31 -2.50 -1.66; Al 0.99 -2.67 1.15; Mg 2.76 -1.34 -0.57; Al 2.29 1.76 1.37; Mg -2.09 -2.52 0.63; O -2.40 -1.42 -1.86; O 1.61 -3.00 -0.55"}, "cell 2": {"from_its_crystal_eV": -1.85, "charge_correction_in_that_eV": 1.86, "film's_bonds_changed": {"broken": {"Mg–O": 4}, "made": {"Mg–O": 4}}, "neighbours_Å": "O 1.76, O 1.77, O 1.80, O 1.80", "guest's_Bader_charge_e": 2.59, "cell's_moment_μB": 0, "atoms_within_3.6_Å_of_the_guest_xyz": "O 1.19 -0.23 -1.28; O 0.74 -0.07 1.60; O -0.33 1.74 -0.30; O -1.58 -0.78 0.39; O -2.08 0.38 -1.99; O -0.03 -2.45 -1.58; Al -1.47 -2.04 1.64; Al 1.71 -2.03 -1.46; Al -1.67 2.06 -1.47; Al 0.42 2.96 0.67; Al -3.06 -0.07 -0.35; Al 2.06 0.99 2.16; O -0.01 -2.96 1.23; Al 2.28 0.73 -2.27; O -2.87 1.71 0.12; O 1.97 2.48 1.33; Al 0.39 -0.68 3.41; O 3.19 -1.58 -0.32"}}}}, "charges_with_no_value": {"+2": "In r²SCAN an electron lies in the film, away from the guest, in most or all of the cells."}, "doubts": ["Some of these results are doubtful; see the notes after them."], "notes_on_the_results": {"doubts": ["At charge 0 in cell 1, the charge may only just stay at the guest, as it didn't in the search's first look, which can have been at another site."]}, "run_times": ["the guest's starting places, by geometry alone, 2 runs: 4 to 5 s each on 4 vCPUs (AMD EPYC).", "relaxations with a learned potential, and not DFT, 16 runs (106 atoms): 7 to 21 s each on one shared H100.", "relaxations at each charge, in r²SCAN at the searches' cutoff, in our DFT code, 2 runs (106 atoms): 920 to 1,156 s each on 8 vCPUs (AMD EPYC).", "relaxations at each charge, in r²SCAN at the searches' cutoff, in our DFT code, 7 runs (106 atoms): 221 to 519 s each on 4 vCPUs (AMD EPYC, AMD EPYC 9755).", "single points in r²SCAN, then r²SCAN+rVV10, then PBEsol, with the search for lower states, in our DFT code, 8 runs (105 to 106 atoms): 49 to 160 s each on 8 vCPUs (AMD EPYC, AMD EPYC 9755).", "single points in HSE06, then DD-PBE0, with the search for lower states, in our DFT code, 7 runs (105 to 106 atoms): 12 to 19 s each on one H200.", "relaxations of the film with the guest taken out, in r²SCAN at the searches' cutoff, in our DFT code, 2 runs (105 atoms): 194 to 268 s each on 4 vCPUs (AMD EPYC).", "single points in r²SCAN, with the search for lower states, in our DFT code, 2 runs (105 atoms): 41 to 128 s each on 8 vCPUs (AMD EPYC, Intel Xeon 6975P-C).", "single points in HSE06, then DD-PBE0, with the search for lower states, in our DFT code (106 atoms): 24 s on one H100.", "the free atom in r²SCAN, in our DFT code (1 atoms): 227 s on 8 vCPUs (AMD EPYC).", "the free atom in r²SCAN+rVV10, in our DFT code (1 atoms): 298 s on 8 vCPUs (AMD EPYC).", "the free atom in PBEsol, in our DFT code (1 atoms): 52 s on 8 vCPUs (AMD EPYC).", "the free atom in HSE06, in our DFT code (1 atoms): 107 s on 8 vCPUs (AMD EPYC).", "the free atom in DD-PBE0, in our DFT code (1 atoms): 179 s on 8 vCPUs (AMD EPYC).", "the guest's own crystal, relaxed in r²SCAN, in our DFT code (1 atoms): 9 s on 8 vCPUs (AMD EPYC).", "the guest's own crystal, relaxed in r²SCAN+rVV10, in our DFT code (1 atoms): 8 s on 8 vCPUs (AMD EPYC).", "the guest's own crystal, relaxed in PBEsol, in our DFT code (1 atoms): 6 s on 8 vCPUs (AMD EPYC)."]}